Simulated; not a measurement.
{"formula": "Y2MgS4", "space_group": "Fd-3m", "property": "point defect", "of": {"defect": "Ho on Y's site"}, "method": {"name": "HSE06 supercell at one k-point, with the atoms held where r²SCAN left them after a search in PBEsol, and corrected for its size, with the 4f electrons of Ho held in the core, as many as Ho³⁺ has", "program": "VASP 6.6.1, with our DFT code for the band gap and the permittivities, and pydefect 0.10.1 for the correction", "known_error": "This sort of defect wasn't checked systematically, but donors' levels deeper than 0.1 eV were 0.3 eV from measured ones on average, and anion vacancies' 0.5 eV; any level at which the 4f shell of Ho gains or loses an electron is missing, and so is any charge that needs one; it binds localised holes less deeply than our study in r²SCAN, by up to 2 eV in the widest gaps."}, "notes": ["An electron that might trap itself beside it wasn't sought. This Ho has no valence electron left to give once the defect's charge is 0, so at +2 the further holes are on the host's atoms. Only the nearest neighbours are listed, so longer bonds may be left out.", "The remaining notes are on the crystal's structure and ground state.", "The gap in r²SCAN is typically 20 to 30% too narrow, by our tests."], "caution": "Some of these results are doubtful; see the notes after them.", "structure": {"origin_choice": 2, "cell": {"a": 11.141}, "sites": [["Y", "16c", 0, 0, 0], ["Mg", "8b", 0.375, 0.375, 0.375], ["S", "32e", 0.2456, 0.2456, 0.2456]], "relaxed_in": "r²SCAN", "starting_structure": "a calculated one from the Materials Project"}, "values": {"host_band_gap_eV": 2.78, "stable_charges": [2, 0], "transition_levels": [{"charges": "+2/0", "above_valence_band_eV": 0.01, "below_conduction_band_eV": 2.78}]}, "ground_state": {"method": "r²SCAN", "program": "our DFT code", "energy_above_hull_meV_per_atom": 11, "magnetic_order": "none"}, "notes_on_the_results": {"notes": ["Charges from +2 to −2 were calculated, in a supercell of 56 atoms whose images lie 11.1 Å apart. There, at one mean-value k-point, away from Γ, VASP relaxed 14 defect structures with PBEsol, and then, with r²SCAN, the best at each charge that the defect held. A relaxation stops, often at its first step in the second functional, once it is predicted to gain under 4 meV more in the first or 8 meV in the second, and that gain is counted. One that runs out of steps may have up to 50 meV left. The size correction (after Kumagai and Oba) uses a static permittivity of 11.8.", "VASP then ran HSE06 on three of the defect's structures and on the perfect cell, with the atoms held. Those are the states that were stable in r²SCAN or might become so, and the hybrid hasn't tested any other charge. The valence-band top is the perfect cell's highest level, moved by r²SCAN's step from its k-point to the true top, and the gap of 2.8 eV is HSE06's by our DFT code.", "As the Fermi level rises through the gap, the defect's charge goes from +2 to 0. (+2/0) lies 0.01 eV above the valence-band top and 2.78 eV below the conduction-band bottom. It takes more than one electron at once (negative U), and there the charge +1 lies 0.25 eV higher. No negative state was found to be stable in the gap.", "Counting from the valence-band top, the study from r²SCAN's energies, in the same gap, has (+1/0) at 0.03 eV. That study's energy at a charge of +1 isn't plain r²SCAN's, whose self-interaction tends to spread a carrier. The trapped hole's energy is taken from its orbital, as calculated in the same structure without that carrier.", "At a charge of 0, it has 6 S at 2.73 Å, where Y had 6 S at 2.74 Å. At a charge of +2, it has 6 S at 2.59 to 2.81 Å, where Y had 6 S at 2.74 Å, and lies 0.5 Å off the site, and 2 Mg atoms have moved 1.0 Å away from the defect's site, and two S have formed a bond of 2.15 Å.", "The 4f electrons of Ho are held in the core, so any band edge, level or trapping that they would bring is left out. That near the valence-band top, and at so high a charge, (+2/0) may not lie in the gap at all, given the error of the correction for the cell's size.", "HSE06 often makes so wide a gap too narrow, by a few tenths of an eV or, in the widest, by over 2 eV, so levels may lie further from one edge or both than is given, and one just inside the true gap may be missed."]}, "run_times": {"this_property": ["Our DFT code, r²SCAN single point (14 atoms, 3×3×3 k-mesh): 5 s on 4 vCPUs (Intel Xeon).", "Our DFT code, HSE06 single point (14 atoms, 3×3×3 k-mesh): 12 s on 16 vCPUs (AMD EPYC).", "Our DFT code, r²SCAN single point with band energies (14 atoms, 4×4×4 k-mesh, bands at 4 k-points): 7 s on 4 vCPUs (Intel Xeon).", "Our DFT code, r²SCAN DFPT Γ-point phonons, permittivity and Born charges with their ground state (14 atoms, 4×4×4 k-mesh, further k-points of its own for the field's response): 35 s on 16 vCPUs (AMD EPYC).", "pydefect, finite-size charge corrections, 17 runs: 2 to 5 s each on 4 vCPUs (AMD EPYC), summing to 52 s.", "Its runs, timed or not, include those on the perfect crystal, and the semilocal search for the defect's structures."]}}